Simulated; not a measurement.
{"formula": "Sr2CuSi2O7", "space_group": "P-42_1m", "property": "phonon spectrum", "method": {"name": "harmonic phonons by finite displacements in r²SCAN", "program": "The DFT code for the forces and phonopy 4.13 for the interpolation, with our own scripts for the force constants and sums", "known_error": "In our tests of r²SCAN on magnetic insulators, mostly with a U, the highest optical frequency at Γ, without any longitudinal shift, was typically 1% from the measured one and at worst 35% (17 crystals), and the entropy, which lacks the spins' part, up to 22% too low (4)."}, "notes": ["The force constants are from frozen waves at 7 distinct wavevectors, on a superlattice that is at least 19 Å across.", "The LO–TO splitting is from Born charges and ε∞ found by perturbation theory with PBEsol+U, on the crystal as relaxed in PBEsol+U, with a U of 7 eV on Cu, so the longitudinal modes and the highest frequency are less sure than the rest.", "The optical frequencies at Γ are without the shift of the longitudinal modes.", "The sums over the modes are given whether or not the crystal survives to each temperature, and leave out anharmonicity, thermal expansion and the spins' part.", "An instability between the calculated wavevectors could be missed, as could a weak one to a uniform strain.", "The Debye temperature is that of a Debye spectrum with the same mean frequency, and can lie far from the usual one, which rests on the sound waves.", "The dispersion's lines are in the reciprocal axes of the conventional cell, and run from Γ up to the wave that doubles the primitive cell. A point with * is interpolated, which is least sure for the lowest branches, and can make a real mode imaginary. At ζ = 0 the longitudinal modes have their shift for that direction.", "The remaining notes are on the crystal's structure and ground state.", "r²SCAN can choose the wrong magnetic order, or give one to a crystal that really has none."], "caution": "The crystal's structure or ground state is in some doubt; see the notes after the results.", "structure": {"cell": {"a": 8.126, "c": 5.048}, "sites": [["Sr", "4e", 0.1662, 0.6662, 0.4919], ["Cu", "2a", 0, 0, 0], ["Si", "4e", 0.3637, 0.8637, 0.0363], ["O", "2c", 0, 0.5, 0.8488], ["O", "4e", 0.3651, 0.8651, 0.7194], ["O", "8f", 0.081, 0.1931, 0.8219]], "relaxed_in": "r²SCAN", "starting_structure": "a calculated one from the Materials Project"}, "values": {"has_imaginary_modes": false, "highest_frequency_cm-1": 1064, "optical_frequencies_at_gamma_cm-1": [62, 64, 64, 87, 90, 104, 110, 110, 118, 125, 125, 144, 150, 150, 150, 151, 169, 169, 175, 183, 187, 192, 192, 202, 202, 228, 246, 246, 248, 257, 268, 275, 306, 306, 319, 319, 341, 359, 397, 397, 440, 448, 451, 454, 460, 460, 462, 519, 519, 553, 553, 575, 581, 647, 662, 838, 838, 902, 902, 912, 916, 920, 959, 959, 999, 1002, 1002, 1004, 1014], "highest_longitudinal_frequency_at_gamma_cm-1": 1064, "frequencies_at_zone_boundary_cm-1": {"X": [40, 40, 59, 59, 77, 77, 92, 92, 103, 103, 115, 115, 126, 126, 136, 136, 147, 147, 161, 161, 168, 168, 192, 192, 193, 193, 212, 212, 229, 229, 255, 255, 261, 261, 308, 308, 314, 314, 318, 318, 379, 379, 429, 429, 451, 451, 459, 459, 486, 486, 517, 517, 547, 547, 583, 583, 654, 654, 848, 848, 904, 904, 916, 916, 948, 948, 1000, 1000, 1007, 1007, 1010, 1010], "R": [41, 41, 68, 68, 81, 81, 97, 97, 108, 108, 110, 110, 119, 119, 130, 130, 133, 133, 151, 151, 163, 163, 187, 187, 190, 190, 210, 210, 221, 221, 238, 238, 255, 255, 308, 308, 318, 318, 328, 328, 400, 400, 441, 441, 447, 447, 463, 463, 467, 467, 504, 504, 540, 540, 583, 583, 652, 652, 848, 848, 904, 904, 919, 919, 948, 948, 976, 976, 1014, 1014, 1034, 1034], "A": [43, 43, 61, 61, 76, 76, 101, 101, 104, 104, 110, 110, 120, 120, 136, 136, 143, 143, 158, 158, 160, 160, 184, 184, 186, 186, 202, 202, 226, 226, 242, 242, 248, 248, 306, 306, 324, 324, 331, 331, 410, 410, 424, 424, 448, 448, 462, 462, 467, 467, 505, 505, 539, 539, 583, 583, 652, 652, 863, 863, 898, 898, 907, 907, 954, 954, 984, 984, 1021, 1021, 1022, 1022], "Z": [49, 71, 71, 74, 83, 83, 91, 91, 95, 95, 102, 102, 114, 114, 129, 129, 130, 131, 147, 147, 153, 172, 183, 183, 199, 199, 212, 219, 226, 228, 246, 246, 247, 258, 301, 308, 308, 323, 332, 332, 379, 417, 417, 444, 446, 450, 453, 460, 460, 480, 507, 507, 542, 542, 584, 584, 652, 654, 840, 840, 900, 900, 919, 924, 925, 968, 968, 984, 1003, 1003, 1029, 1060], "M": [56, 56, 75, 75, 80, 80, 85, 85, 91, 91, 114, 114, 114, 114, 131, 131, 153, 153, 171, 171, 176, 176, 179, 179, 201, 201, 214, 214, 217, 217, 250, 250, 263, 263, 307, 307, 311, 311, 339, 339, 398, 398, 406, 406, 452, 452, 463, 463, 464, 464, 523, 523, 546, 546, 586, 586, 654, 654, 862, 862, 898, 898, 907, 907, 948, 948, 998, 998, 1007, 1007, 1014, 1014]}, "dispersion_cm-1": {"(ζ, 0, 0)": {"ζ = 0": [0, 0, 0, 62, 63, 64, 87, 90, 104, 110, 117, 118, 125, 133, 144, 150, 150, 150, 151, 169, 169, 175, 183, 187, 193, 197, 202, 214, 228, 246, 248, 257, 258, 268, 275, 306, 308, 319, 326, 341, 359, 397, 424, 440, 448, 451, 454, 460, 462, 497, 519, 519, 553, 553, 575, 581, 647, 662, 838, 848, 902, 912, 916, 920, 940, 959, 993, 999, 1002, 1004, 1011, 1014], "ζ = 1/4*": [29, 36, 53, 54, 64, 66, 88, 98, 100, 110, 111, 117, 128, 131, 135, 140, 149, 151, 158, 161, 166, 179, 184, 186, 197, 200, 209, 210, 224, 242, 244, 253, 266, 266, 290, 307, 308, 318, 320, 334, 365, 391, 425, 437, 449, 452, 454, 461, 470, 497, 515, 518, 550, 551, 578, 583, 649, 659, 842, 849, 902, 912, 913, 918, 942, 955, 995, 1002, 1003, 1004, 1010, 1013], "ζ = 1/2": [40, 40, 59, 59, 77, 77, 92, 92, 103, 103, 115, 115, 126, 126, 136, 136, 147, 147, 161, 161, 168, 168, 192, 192, 193, 193, 212, 212, 229, 229, 255, 255, 261, 261, 308, 308, 314, 314, 318, 318, 379, 379, 429, 429, 451, 451, 459, 459, 486, 486, 517, 517, 547, 547, 583, 583, 654, 654, 848, 848, 904, 904, 916, 916, 948, 948, 1000, 1000, 1007, 1007, 1010, 1010]}, "(ζ, ζ, 0)": {"ζ = 0": [0, 0, 0, 62, 63, 64, 87, 90, 104, 110, 117, 118, 125, 133, 144, 150, 150, 150, 151, 169, 169, 175, 183, 187, 193, 197, 202, 214, 228, 246, 248, 257, 258, 268, 275, 306, 308, 319, 326, 341, 359, 397, 424, 440, 448, 451, 454, 460, 462, 497, 519, 519, 553, 553, 575, 581, 647, 662, 838, 848, 902, 912, 916, 920, 940, 959, 993, 999, 1002, 1004, 1011, 1014], "ζ = 1/4*": [32, 42, 48, 68, 70, 84, 87, 89, 102, 110, 112, 115, 117, 127, 132, 142, 146, 153, 155, 168, 173, 180, 181, 193, 194, 197, 202, 213, 218, 242, 244, 257, 260, 265, 304, 307, 308, 314, 319, 340, 371, 397, 416, 431, 449, 452, 456, 462, 464, 491, 517, 520, 547, 550, 582, 585, 651, 658, 847, 854, 900, 908, 912, 913, 946, 953, 995, 1002, 1005, 1006, 1010, 1014], "ζ = 1/2": [56, 56, 75, 75, 80, 80, 85, 85, 91, 91, 114, 114, 114, 114, 131, 131, 153, 153, 171, 171, 176, 176, 179, 179, 201, 201, 214, 214, 217, 217, 250, 250, 263, 263, 307, 307, 311, 311, 339, 339, 398, 398, 406, 406, 452, 452, 463, 463, 464, 464, 523, 523, 546, 546, 586, 586, 654, 654, 862, 862, 898, 898, 907, 907, 948, 948, 998, 998, 1007, 1007, 1014, 1014]}, "(0, 0, ζ)": {"ζ = 0": [0, 0, 0, 62, 63, 63, 87, 90, 105, 110, 110, 118, 125, 125, 144, 150, 150, 150, 151, 169, 169, 183, 183, 193, 193, 202, 202, 228, 246, 246, 248, 256, 257, 275, 275, 306, 306, 319, 319, 342, 359, 397, 397, 440, 448, 454, 456, 460, 460, 462, 519, 519, 553, 553, 581, 595, 647, 665, 838, 838, 902, 902, 916, 918, 920, 959, 959, 999, 1002, 1002, 1014, 1064], "ζ = 1/4*": [46, 46, 53, 76, 76, 78, 83, 99, 99, 99, 111, 120, 122, 122, 126, 139, 143, 143, 146, 155, 157, 157, 185, 185, 200, 200, 209, 223, 232, 246, 246, 246, 257, 260, 289, 307, 307, 326, 326, 334, 370, 408, 408, 442, 448, 452, 453, 459, 459, 471, 513, 513, 548, 548, 582, 591, 649, 662, 839, 839, 902, 902, 917, 921, 922, 964, 964, 991, 1003, 1003, 1020, 1063], "ζ = 1/2": [49, 71, 71, 74, 83, 83, 91, 91, 95, 95, 102, 102, 114, 114, 129, 129, 130, 131, 147, 147, 153, 172, 183, 183, 199, 199, 212, 219, 226, 228, 246, 246, 247, 258, 301, 308, 308, 323, 332, 332, 379, 417, 417, 444, 446, 450, 453, 460, 460, 480, 507, 507, 542, 542, 584, 584, 652, 654, 840, 840, 900, 900, 919, 924, 925, 968, 968, 984, 1003, 1003, 1029, 1060]}}, "density_of_states": {"bin_width_cm-1": 100, "percent_of_modes": [11, 25, 12, 10, 12, 8, 3, 0, 3, 11, 6]}, "mean_frequency_cm-1": 406, "mean_frequency_by_element_cm-1": {"Sr": 126, "Cu": 179, "Si": 587, "O": 467}, "debye_temperature_of_the_mean_frequency_K": 779, "widest_gap_cm-1": 173, "branch_groups": [{"branches": 40, "range_cm-1": [0, 342], "kinetic_energy_percent": {"O": 47, "Sr": 30, "Cu": 14}}, {"branches": 12, "range_cm-1": [359, 523], "kinetic_energy_percent": {"O": 79, "Si": 18}}, {"branches": 2, "range_cm-1": [539, 553], "kinetic_energy_percent": {"O": 81, "Si": 16}}, {"branches": 2, "range_cm-1": [575, 595], "kinetic_energy_percent": {"O": 76, "Si": 21}}, {"branches": 2, "range_cm-1": [647, 665], "kinetic_energy_percent": {"Si": 52, "O": 47}}, {"branches": 2, "range_cm-1": [838, 863], "kinetic_energy_percent": {"O": 85, "Si": 15}}, {"branches": 12, "range_cm-1": [897, 1064], "kinetic_energy_percent": {"O": 65, "Si": 34}}], "zero_point_energy_meV_per_atom": 75.5, "vibrational_free_energy_meV_per_atom": {"50 K": 75, "100 K": 73, "200 K": 62, "298 K": 44, "600 K": -46, "1000 K": -219}, "vibrational_entropy_J_per_K_mol_atoms": {"50 K": 2.1, "100 K": 6.4, "200 K": 14.5, "298 K": 21.0, "600 K": 35.3, "1000 K": 47.1}, "isochoric_heat_capacity_J_per_K_mol_atoms": {"50 K": 4.0, "100 K": 8.8, "200 K": 14.6, "298 K": 17.9, "600 K": 22.4, "1000 K": 23.9}, "isochoric_specific_heat_at_298_K_J_per_g_K": 0.529, "mean_on_site_force_constant_N_per_m": {"Sr": 99, "Cu": 173, "Si": 747, "O": 287}, "rms_displacement_along_one_axis_at_298_K_Å": {"Sr": 0.097, "Cu": 0.11, "Si": 0.079, "O": 0.125}, "rms_displacement_along_one_axis_at_0_K_Å": {"Sr": 0.043, "Cu": 0.047, "Si": 0.043, "O": 0.063}, "rms_displacement_by_axis_at_298_K_Å": {"Sr": {"c": 0.094, "perpendicular to c": 0.099}, "Cu": {"c": 0.148, "perpendicular to c": 0.084}, "Si": {"c": 0.073, "perpendicular to c": 0.082}, "O": {"c": 0.097, "perpendicular to c": 0.137}}}, "ground_state": {"method": "r²SCAN", "program": "dft", "energy_above_hull_meV_per_atom": 37, "magnetic_order": "antiferromagnetic"}, "notes_on_the_results": {"notes": ["The zone's boundary is listed only where a wave doubles the cell. The softest mode there has 51% of its kinetic energy on O, 32% on Sr and 10% on Cu. O moves furthest.", "The forces are those of its calculated antiferromagnetic order at 0 K.", "The remaining notes are on the crystal's structure and ground state.", "Without a U, the gap in r²SCAN of a compound with moments on an open d shell can be several times too narrow."]}, "run_times": {"this_property": ["r²SCAN single point, 74 runs (spin-polarised): from 20 s (24 atoms, 64 k-points) to 1.7 min (48 atoms, 32 k-points) on 16 vCPUs (AMD EPYC), summing to 74 min.", "r²SCAN single point, 58 runs (spin-polarised): from 42 s (48 atoms, 32 k-points) to 3.4 min (96 atoms, 16 k-points) on 16 vCPUs, summing to 96 min.", "PBEsol+U single point, 4 runs (24 atoms, spin-polarised): from 10 s (16 k-points, light settings) to 20 s (24 k-points) on 4 vCPUs (AMD EPYC), summing to 56 s.", "PBEsol+U single point (24 atoms, 128 k-points, spin-polarised): 17 s on 16 vCPUs (AMD EPYC).", "PBEsol+U search for the lowest filling of the orbitals, 2 runs (24 atoms, 8 k-points, spin-polarised, light settings): 10 to 39 s each on 4 vCPUs (AMD EPYC).", "PBEsol+U relaxation (24 atoms, 24 k-points, spin-polarised, 6 steps): 20 s on 16 vCPUs (AMD EPYC).", "PBEsol+U single point with band energies, 2 runs (24 atoms, 128 k-points, spin-polarised): 22 s (bands at 24 k-points) and 28 s (bands at 42 k-points) on 16 vCPUs (AMD EPYC).", "PBEsol+U DFPT permittivity and Born charges with their ground state (24 atoms, 48 k-points, 96-point k-mesh for the field's response in a reduced basis, spin-polarised): 3.2 min on 16 vCPUs (AMD EPYC).", "phonopy, phonon spectrum and thermal properties from given force constants (24 atoms): 6 s on 4 vCPUs (Intel Xeon).", "phonopy, phonon density of states from given force constants (24 atoms): 2 s on 4 vCPUs (Intel Xeon).", "phonopy, phonon dispersion from given force constants (24 atoms): 2 s on 4 vCPUs (Intel Xeon).", "Together these used 47 vCPU-hours."]}}